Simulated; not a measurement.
{"formula": "Y2Co15Cu2", "space_group": "R-3m", "property": "magnetic ground state among collinear orders", "method": {"name": "r²SCAN", "program": "dft", "known_error": "On metals of V to Ni other than oxides and halides in our tests, it told rightly whether a magnet has a net moment or is an antiferromagnet in 82 of 96, made strong magnets' net moments 14% too large on average, and gave moments to 13 of 22 that have no magnetic order. Its competing phases and elements may have used any of our builds. Put on one zero, their energies agreed within 0.13 meV per atom in nine of ten, but about one magnetic run in fifty ended in another state."}, "notes": ["The moments are spins alone, and a site's is that within a sphere whose radius is about 0.4 of its atom's shortest bond.", "A label such as Co1 counts that element's sites, in the structure's order.", "Moments that are too large can reverse the polarisation's sign, as they do in iron.", "r²SCAN puts the magnetic metals Cr, Fe and Co too low in energy beside many of their compounds, so one that has been made can seem unstable, most of all where that element is among its competing phases.", "In our tests r²SCAN made most magnetic metals' net moments too large, a few by over half. A weak moment can be several times too large, and even a large one may not be real."], "caution": "Some of these results are doubtful; see the notes after them.", "structure": {"cell": {"a": 8.349, "c": 12.054}, "sites": [["Y", "6c", 0, 0, 0.3387], ["Co", "9d", 0.5, 0, 0.5], ["Co", "18f", 0.2882, 0, 0], ["Co", "18h", 0.1669, 0.8331, 0.4907], ["Cu", "6c", 0, 0, 0.0983]], "relaxed_in": "r²SCAN", "starting_structure": "a calculated one from the Alexandria database"}, "values": {"magnetic_order": "ferromagnetic", "kind_of_order_is_decided_in_this_method": true, "net_moment_μB_per_formula_unit": 25.36, "magnetisation_T": 1.22, "site_moments_μB": {"Y": -0.23, "Co1": 1.88, "Co2": 1.91, "Co3": 1.9, "Cu": 0.04}, "spin_polarisation_at_fermi_level_percent": -55, "list_of_orders": [{"order": "parallel spins", "energy_meV_per_magnetic_atom": 0}, {"order": "spins opposed in half of the Co1–Co2 pairs at 2.36 Å, none of the Co2–Co2 pairs at 2.41 Å and none of the Co1–Co3 pairs at 2.41 Å", "energy_meV_per_magnetic_atom": 182}, {"order": "spins opposed in half of the Co1–Co2 pairs at 2.36 Å, all of the Co2–Co2 pairs at 2.41 Å and none of the Co1–Co3 pairs at 2.41 Å", "energy_meV_per_magnetic_atom": 235}, {"order": "spins opposed in all of the Co1–Co2 pairs at 2.36 Å, none of the Co2–Co2 pairs at 2.41 Å and none of the Co1–Co3 pairs at 2.41 Å (1.2 to 1.8 μB on Co)", "energy_meV_per_magnetic_atom": 275}]}, "ground_state": {"method": "r²SCAN", "program": "dft", "energy_above_hull_meV_per_atom": 29}, "notes_on_the_results": {"notes": ["By their coarse meshes of k-points, the list's energies can be several meV off.", "The polarisation is averaged over about 0.1 eV, and is negative since it favours the minority spin.", "This is the lowest state found from 11 collinear starts. The list's distances and energies, per Co, are from rougher runs with fewer k-points, on the structure relaxed from parallel spins. With the two compared states relaxed and with the full k-points, the best other state lies 155 meV per Co higher. The list leaves out further states, from +241 up."]}}